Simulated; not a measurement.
{"formula": "Rb2Se2S", "space_group": "Cmc2_1", "property": "spin–orbit splittings at the band edges", "method": {"name": "r²SCAN with spin–orbit coupling", "program": "dft", "known_error": "In our tests on 11 semiconductors with no atom heavier than tellurium, r²SCAN's split-off energies were typically 5% under the measured ones (in Carrier and Wei, arXiv:cond-mat/0403409), while its gaps are usually too narrow, and its spin splittings have had only one test against measurement (Sakano et al., arXiv:1205.3005)."}, "notes": ["The bands, and so the gap, were made self-consistent with spin–orbit coupling, with no atom moved.", "Coordinates of k are in the reciprocal axes of the conventional cell.", "The remaining notes are on the crystal's structure and ground state.", "The gap in r²SCAN+rVV10 is typically 20 to 30% too narrow, by our tests."], "structure": {"cell": {"a": 7.661, "b": 11.025, "c": 7.691}, "sites": [["Rb", "4a", 0, 0.089, 0], ["Rb", "4a", 0, 0.3984, 0.2494], ["Se", "8b", 0.2365, 0.3432, 0.8616], ["S", "4a", 0, 0.3048, 0.6969]], "relaxed_in": "r²SCAN+rVV10", "starting_structure": "a calculated one, made by putting other elements into a structure from the Materials Project or the Crystallography Open Database and relaxing it with the learned potential PET-OMat"}, "values": {"r²SCAN_gap_without_the_coupling_eV": 1.18, "r²SCAN_gap_with_the_coupling_eV": 1.18, "valence_top_at": "near k = (0.5, 0.42, 0)", "conduction_bottom_at": "zone-boundary point k = (0, 1, 0)", "valence_spin_splitting_meV": 1, "valence_spin_splitting_coefficient_α_eV_Å": 0.05, "conduction_spin_splitting_meV": 0, "conduction_spin_splitting_coefficient_α_eV_Å": 0.2}, "ground_state": {"method": "r²SCAN+rVV10", "program": "dft", "energy_above_hull_meV_per_atom": 32, "magnetic_order": "none"}, "notes_on_the_results": {"notes": ["Without the coupling, neither edge is a threefold level that lies clear of the other bands, so no split-off energy is given.", "Spins at the valence edge: the band's two branches lie within 1 meV of each other. Near the zone-boundary point k = (0.5, 0.5, 0) they part by 2αk, with a linear coefficient α of 0.05 eV Å roughly along [1 0 0], under 0.05 along [0 0 1], and next to nothing at right angles to both. The spins keep mostly to one axis, roughly along [1 3 0]. Their component along it makes up 91% of their squared length, with each direction of k weighted by its splitting squared. Rashba's pattern makes up 53% of the spins' squared length, with the same weights.", "Spins at the conduction edge: the band's two branches lie within 1 meV of each other. Near the zone-boundary point k = (0, 1, 0) they part by 2αk, with a linear coefficient α of 0.20 eV Å along [1 0 0] and next to nothing across it. The spins keep mostly to one axis, along [0 1 0]. Their component along it makes up 100% of their squared length, with each direction of k weighted by its splitting squared. Rashba's pattern makes up 47% of the spins' squared length, with the same weights."]}, "run_times": {"this_property": ["r²SCAN single point, 2 runs (10 atoms): 13 s (128 k-points) and 14 s (36 k-points) on 4 vCPUs.", "r²SCAN single point with band energies, 2 runs (10 atoms, 36 k-points): 16 s (bands at 10 k-points) and 32 s (bands at 55 k-points) on 4 vCPUs (Intel Xeon).", "r²SCAN single point with band energies (10 atoms, 36 k-points, bands at 19 k-points): 13 s on 16 vCPUs (Intel Xeon).", "r²SCAN+SOC single point with band energies (10 atoms, 36 k-points, with a search for the band edges over many further k-points): 50 s on 16 vCPUs (Intel Xeon).", "Together these used 22 vCPU-minutes."]}}